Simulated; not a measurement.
{"what": "Decomposition of SiH4 in the gas", "formula": "SiH4", "about": "The first step by which one uncharged molecule falls into two, in the gas, which competes with atomic layer deposition. Routes of several steps, chains of radicals, reactions between molecules and those on surfaces weren't searched, and any of them can be far faster. The molecule is a precursor, a co-reactant or a possible by-product of a cycle that deposits a conductor, and may never have been made. Formulas show which atoms are joined, and no multiple bonds.", "method": {"program": "The DFT code, in Gaussian basis sets, with all electrons and scalar relativity (X2C), but for the values that are marked as in plane waves.", "search": "The learned potential OrbMol-v2 searched each species' shapes, conformers and spins. It also ranked the breaking of every bond outside a ring, and the usual eliminations, in which an atom or group moves through a ring of up to six to another that then leaves. It sought the saddles of up to six with low products. DFT followed the loss of each ligand from a metal, and what the potential found likeliest of the rest. Retro-ene steps, those that break two bonds of a ring, and most within one alkyl group weren't searched.", "structures": "The lowest few forms of each low spin, and the saddles, were relaxed in PBE0-D3(BJ), which also gave the harmonic vibrations. That used x2c-TZVPPall on C and H, and the energies' basis on other atoms.", "energies": "Single points on those structures, each with a search for lower electronic states, in x2c-TZVPPall (quadruple zeta from K on) with added diffuse functions, and with no counterpoise correction. Open shells are unrestricted, and so is a singlet where that lowers it. Each species has the spin that is lowest in ωB97M-V, which is the main method, and a saddle has the molecule's. ωB97M(2) is a double hybrid, which can fail badly for a partly filled d shell.", "CCSD(T)": "On restricted Hartree–Fock orbitals, in x2c-TZVPPall, plus MP2's change on going to x2c-QZVPPall with added diffuse functions. Hf to Hg instead have cc-pwCVTZ-PP and cc-pwCVQZ-PP, with core potentials. The valence is correlated, with any shells just under it. It isn't extrapolated to a complete basis.", "plane_waves": "Four functionals that are used on metals' surfaces are shown for comparison, and enter no rate. They are PAW single points on the same structures and spins, with 10 Å or more between periodic images, and cutoffs centred on 510 or 570 eV. RPBE has no dispersion, and optB88-vdW is close kin to rev-vdW-DF2, so their agreement shows little.", "thermal_terms": "An ideal gas of rigid rotors with unscaled harmonic vibrations, in one conformer. The entropy of modes under about 100 cm⁻¹ is damped by Grimme's formula. All the methods share these terms, and the spin–orbit shift.", "charges_and_bond_orders": "Intrinsic charges come from the DFT code's own form of intrinsic atomic orbitals, and bond orders are Wiberg–Mayer indices in similar orbitals.", "rates": "A channel with a saddle has transition-state theory's rate, with no tunnelling. One without is a rough ceiling, as no path was calculated: the equilibrium constant, times the rate at which its products would rejoin at every collision of hard spheres 5 Å across. That ceiling and kT/h cap every channel. A barrier to rejoining, a change of spin or the need to line up can make the real rate lower by powers of ten. Each is then slowed to 100 Pa of N2 by Lindemann and Hinshelwood's formula, with strong collisions and harmonic states. They're forward rates alone, and an error of 10 kJ/mol changes one 8-fold at 300 °C. The shared entropies' error can be tenfold too, and isn't in the spread."}, "check_against_measurements": "A check on 9 measured activation energies (of β-hydride elimination from alkyls of B, Al and Ga, and of the decay of SiH4, Si2H6 and GeH4) missed its marks, as only 5 gave a saddle in PBE0. With ωB97M-V added for such saddles, 9 of the same cases give one, and ωB97M-V is off by a mean of 10 kJ/mol (6.3%), and most on Si2H6, whose saddle lies under its products. Its changes between like molecules are 83% off, and too few are clear for a verdict. On 36 measured main-group bond enthalpies (nearly all to H, halogens or alkyls, and none of them to Ga or In), ωB97M-V is off by a mean of 10 kJ/mol (3.1%), and passes the marks that were set beforehand. Against 5 measured rates of silanes' and aluminium alkyls' eliminations at high pressure, the rates were off by a mean factor of 18.1 in ωB97M-V, 19.8 in PBE0-D3(BJ) and 86.0 in r²SCAN-D4. As free-energy barriers, in ωB97M-V, 8 differences between them of over 0.2 eV (0.68 on average) were 29% off, and 100% had the right sign. So ωB97M-V missed our pass mark (tenfold, with differences under 50% off and 85% right in sign). No transition metal's rate was checked, nor the slowing at low pressure.", "searched": {"starts_of_the_molecule": 16, "channels_ranked_by_the_learned_potential": 2, "saddles_sought": 1, "saddles_that_it_found": 1}, "doubts": ["This molecule is one of the check's. At 837 °C and high pressure, ωB97M-V's rate for single molecules is 7.4 times too slow."], "channels": [{"reaction": "SiH4 → SiH2 + H2", "how": "H and H join and leave the same Si", "products_less_the_molecule": {"enthalpy_at_298_K_kJ_per_mol": {"ωB97M-V": 235.3, "PBE0-D3(BJ)": 251.0, "r²SCAN-D4": 255.1, "ωB97M(2)": 240.9, "CCSD(T)": 236.6}, "agreement": "They agree on its sign, and span 20 kJ/mol, or 8% of ωB97M-V's.", "the_same_in_plane_waves": {"rev-vdW-DF2": 229.0, "r²SCAN+rVV10": 255.0, "optB88-vdW": 228.7, "RPBE": 223.6}, "PBE0-D3(BJ)_entropy_at_298_K_and_1_bar_J_per_mol_K": 133}, "saddle": {"notes": "It's the lowest of 16 tries with the learned potential, refined in PBE0-D3(BJ). It was followed downhill to both sides in PBE0-D3(BJ). In ωB97M-V's enthalpy it lies below the separate products.", "over_the_molecule": {"enthalpy_at_298_K_kJ_per_mol": {"ωB97M-V": 233.6, "PBE0-D3(BJ)": 222.5, "r²SCAN-D4": 218.6, "ωB97M(2)": 243.6, "CCSD(T)": 238.6}, "agreement": "They agree on its sign, and span 25 kJ/mol, or 11% of ωB97M-V's.", "the_same_in_plane_waves": {"rev-vdW-DF2": 207.6, "r²SCAN+rVV10": 218.5, "optB88-vdW": 215.0, "RPBE": 207.3}, "PBE0-D3(BJ)_entropy_at_298_K_and_1_bar_J_per_mol_K": 21}, "in_PBE0-D3(BJ)": {"imaginary_wavenumber_cm⁻¹": 1111, "breaking": [{"bond": "Si–H", "length_Å": 1.636, "PBE0_order": 0.77}, {"bond": "Si–H", "length_Å": 1.524, "PBE0_order": 0.73}], "forming": [{"bond": "H–H", "length_Å": 1.157, "PBE0_order": 0.21}], "atoms_Å": "Si 0.000 0.000 0.000; H 0.289 -1.361 -0.861; H -0.771 -0.906 -0.952; H 0.450 -0.869 1.121; H 1.187 0.477 -0.759"}}, "forward_rate_at_300_°C": {"log10_per_s_in_100_Pa_of_N2": {"ωB97M-V": -9.4, "PBE0-D3(BJ)": -10.2, "r²SCAN-D4": -10.5, "ωB97M(2)": -10.2, "CCSD(T)": -9.8}, "in_ωB97M-V": {"at_high_pressure": {"log10_per_s": -7.1, "Arrhenius_energy_kJ_per_mol": 238, "log10_of_the_prefactor_per_s": 14.6}, "log10_of_the_share_of_10_Pa_of_this_reactant_that_this_step_alone_would_split_at_equilibrium": -5.2}}}, {"reaction": "SiH4 → SiH3 + H", "how": "a covalent bond breaks", "products_less_the_molecule": {"enthalpy_at_298_K_kJ_per_mol": {"ωB97M-V": 386.8, "PBE0-D3(BJ)": 365.3, "r²SCAN-D4": 366.0, "ωB97M(2)": 386.2, "CCSD(T)": 383.6}, "agreement": "They agree on its sign, and span 22 kJ/mol, or 6% of ωB97M-V's.", "the_same_in_plane_waves": {"rev-vdW-DF2": 376.4, "r²SCAN+rVV10": 365.7, "optB88-vdW": 376.3, "RPBE": 354.7}, "PBE0-D3(BJ)_entropy_at_298_K_and_1_bar_J_per_mol_K": 127}, "ceiling_on_the_forward_rate_at_300_°C": {"log10_per_s_in_100_Pa_of_N2": {"ωB97M-V": -21.5, "PBE0-D3(BJ)": -19.7, "r²SCAN-D4": -19.8, "ωB97M(2)": -21.4, "CCSD(T)": -21.2}, "in_ωB97M-V": {"at_high_pressure": {"log10_per_s": -17.9, "Arrhenius_energy_kJ_per_mol": 388, "log10_of_the_prefactor_per_s": 17.4}, "log10_of_the_share_of_10_Pa_of_this_reactant_that_this_step_alone_would_split_at_equilibrium": -12.2}}}], "these_channels_together": {"conditions": "10 Pa of the vapour in 100 Pa of N2. In ωB97M-V at 300 °C the fastest is SiH4 → SiH2 + H2, which has the rate of its saddle. It's for single molecules, with no oligomer counted.", "fastest_of_them_at_300_°C": "the same in every method", "log10_of_the_forward_rate_per_s": {"100 °C": {"ωB97M-V": -20.8, "PBE0-D3(BJ)": -22.0, "r²SCAN-D4": -22.5, "ωB97M(2)": -22.1, "CCSD(T)": -21.4}, "200 °C": {"ωB97M-V": -13.9, "PBE0-D3(BJ)": -14.8, "r²SCAN-D4": -15.2, "ωB97M(2)": -14.9, "CCSD(T)": -14.4}, "300 °C": {"ωB97M-V": -9.4, "PBE0-D3(BJ)": -10.2, "r²SCAN-D4": -10.5, "ωB97M(2)": -10.2, "CCSD(T)": -9.8}, "400 °C": {"ωB97M-V": -6.3, "PBE0-D3(BJ)": -6.9, "r²SCAN-D4": -7.2, "ωB97M(2)": -7.0, "CCSD(T)": -6.6}}, "spread_across_methods_in_powers_of_ten": {"100 °C": 1.7, "200 °C": 1.3, "300 °C": 1.1, "400 °C": 0.9}, "°C_at_which_the_forward_rate_reaches_0.01_per_s": {"ωB97M-V": 620, "PBE0-D3(BJ)": 655, "r²SCAN-D4": 665, "ωB97M(2)": 655, "CCSD(T)": 640}, "°C_at_which_SiH4 → SiH2 + H2_alone_would_split_1%_of_10_Pa_of_its_reactant_at_equilibrium": {"ωB97M-V": 535, "PBE0-D3(BJ)": 590, "r²SCAN-D4": 600, "ωB97M(2)": 555, "CCSD(T)": 540}}, "species": [{"species": "SiH4", "spin_in_ωB97M-V": "singlet", "in_PBE0-D3(BJ)": {"bond_lengths_Å": {"Si–H": [1.48]}, "dipole_moment_D": 0.0, "highest_filled_level_eV": -9.85, "orbital_gap_eV": 9.75, "zero_point_energy_kJ_per_mol": 81.3, "entropy_at_298_K_J_per_mol_K": 205, "atoms_Å": "Si 0.000 0.000 0.000; H 0.580 -1.203 -0.647; H -1.401 0.180 -0.455; H 0.023 -0.172 1.474; H 0.798 1.194 -0.371"}}, {"species": "H", "spin_in_ωB97M-V": "doublet"}, {"species": "SiH3", "spin_in_ωB97M-V": "doublet", "in_PBE0-D3(BJ)": {"bond_lengths_Å": {"Si–H": [1.49]}, "atoms_Å": "Si 0.000 0.000 0.000; H 0.449 -0.590 1.287; H 0.640 -0.681 -1.155; H 0.249 1.464 -0.035"}}, {"species": "H2", "spin_in_ωB97M-V": "singlet", "in_PBE0-D3(BJ)": {"bond_lengths_Å": {"H–H": [0.74]}, "atoms_Å": "H 0.000 0.000 0.000; H -0.017 0.678 -0.309"}}, {"species": "SiH2", "spin_in_ωB97M-V": "singlet", "in_PBE0-D3(BJ)": {"bond_lengths_Å": {"Si–H": [1.52]}, "atoms_Å": "Si 0.000 0.000 0.000; H 1.512 0.040 -0.197; H -0.111 -1.256 -0.858"}}], "relaxed_again_in_plane_waves": {"method": "From the same search, relaxed in rev-vdW-DF2 with the spin held, and with vibrations by finite differences. Its entropy is harmonic, at 1 bar, with softer modes raised to 50 cm⁻¹.", "species": [{"species": "SiH4", "in_rev-vdW-DF2": {"spin": "singlet", "entropy_at_298_K_J_per_mol_K": 205, "wavenumbers_cm⁻¹_(imaginary_as_negative)": "882 883 883 948 949 2172 2184 2185 2185"}}]}, "run_times": ["search over shapes, conformers and spins, with the learned potential OrbMol-v2, 4 runs (2 to 5 atoms): 11 to 13 s each on 4 vCPUs (AMD EPYC, Intel Xeon).", "rev-vdW-DF2 relaxations and vibrations in plane waves, in the DFT code (5 atoms): 134 s on 8 vCPUs (AMD EPYC).", "single points in four functionals in plane waves, in the DFT code, 8 runs (1 to 5 atoms): 44 to 98 s each on 8 vCPUs (AMD EPYC).", "PBE0-D3(BJ) relaxations and vibrations, in the DFT code, 5 runs (1 to 5 atoms): 3 to 12 s each on 4 vCPUs (AMD EPYC).", "single points in four functionals, with PBE0's charges and bond orders, in the DFT code, 6 runs (1 to 5 atoms): 4 to 11 s each on 4 vCPUs (AMD EPYC).", "survey of the ways to fall apart, with the learned potential OrbMol-v2 (5 atoms): 13 s on 4 vCPUs (AMD EPYC).", "CCSD(T) in a triple-zeta basis, and MP2 in a quadruple-zeta one, in the DFT code, 6 runs (1 to 5 atoms): 2 to 4 s each on 4 vCPUs (AMD EPYC).", "search for a saddle point, with the learned potential OrbMol-v2 (5 atoms): 32 s on 4 vCPUs (Intel Xeon).", "PBE0-D3(BJ) saddle search and vibrations, in the DFT code (5 atoms): 14 s on 4 vCPUs (AMD EPYC)."]}